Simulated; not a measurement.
{"formula": "Ni2IrZn8", "space_group": "Cmmm", "property": "plasma frequency and Fermi velocity", "method": {"name": "r²SCAN", "program": "The DFT code and BoltzTraP2 26.3.1", "known_error": "In our tests on 28 metals, its plasma frequencies missed the measured ones by 13% in the median and were mostly too high, most of all in the magnets Fe and FeSn, at 1.7 and 2.6 times the measured."}, "notes": ["BoltzTraP2 interpolated the bands from 1539 irreducible k-points. The sums over the Fermi surface are at 300 K, without spin–orbit coupling. The plasma frequency is Drude's, unscreened. All electrons are taken to have one mean free path λ, which isn't calculated. Correlations that make electrons heavier are left out."], "structure": {"cell": {"a": 7.619, "b": 9.808, "c": 4.021}, "sites": [["Ni", "4i", 0, 0.1212, 0], ["Ir", "2c", 0.5, 0, 0.5], ["Zn", "4h", 0.1633, 0, 0.5], ["Zn", "4j", 0, 0.2447, 0.5], ["Zn", "8p", 0.1706, 0.3656, 0]], "relaxed_in": "r²SCAN", "starting_structure": "a calculated one from the Alexandria database"}, "values": {"plasma_frequency_eV": 5.54, "rms_fermi_velocity_1e5_m_per_s": 6.38, "resistivity_times_mean_free_path_1e-16_ohm_m2": 10.7, "lowest_plasma_frequency_eV": 5.21, "highest_plasma_frequency_eV": 6.11, "resistivity_times_mean_free_path_along_best_axis_1e-16_ohm_m2": 9.04, "resistivity_times_mean_free_path_along_worst_axis_1e-16_ohm_m2": 12.0}, "ground_state": {"method": "r²SCAN", "program": "dft", "energy_above_hull_meV_per_atom": 70, "magnetic_order": "none"}, "notes_on_the_results": {"notes": ["The plasma frequency is 6.11 eV along c, 5.26 along b and 5.21 along a, with a root mean square of 5.54. On their own k-mesh, these sums have 0.39 states per eV and atom at the Fermi level.", "The resistivity times λ is 9.04 × 10⁻¹⁶ Ω m² along c, 11.6 along b and 12.0 along a, with a harmonic mean of 10.7."]}, "run_times": {"this_property": ["r²SCAN single point with band energies, 7 runs (11 atoms, 288 k-points): from 12 s (bands at 90 k-points) to 40 s (bands at 1,539 k-points) on 16 vCPUs (Intel Xeon), summing to 2.6 min.", "BoltzTraP2, band interpolation and Boltzmann transport, 4 runs (11 atoms, 7 bands): from 8 s (90 irreducible k-points) to 17 s (1,539 irreducible k-points) on 4 vCPUs (Intel Xeon), summing to 43 s.", "Together these used 44 vCPU-minutes."]}}